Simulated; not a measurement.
{"formula": "RbAl2Br8", "space_group": "C2/m", "property": "optical response and colour of a metal", "method": {"name": "r²SCAN+rVV10", "program": "dft", "known_error": "In our tests on 21 metals, its reflectance near 633 nm missed the measured one by 4 percentage points in the median, but by 19 to 28 in copper, TiN and AuAl₂, and in an earlier test by 38 in VN."}, "notes": ["The spectrum is that of independent particles, without local fields or spin–orbit coupling. The free electrons' damping isn't calculated, but taken as 0.1 eV. The transitions between bands are smeared by 0.1 eV, and their lifetimes, which would smooth peaks and dips, are left out.", "A reflectance is a flat surface's at normal incidence, and the colour is that of its mirror reflection in daylight. They and ε are means over polarisations. The film is free-standing and has that mean ε, and the sunlight is AM1.5G. The sphere is far smaller than the wavelength, and a value for a range is a mean over photon energy.", "The lowest plasmon is taken as the first energy at which ε₁ rises through zero with an ε₂ under 2, or under 5 if that zero is sharp. The strongest peak of energy loss can lie far higher."], "caution": "Some of these results are doubtful; see the notes after them.", "values": {"unscreened_plasma_energy_of_free_electrons_eV": 1.91, "least_unscreened_plasma_energy_over_polarisations_eV": 0.04, "polarisation_of_plasmon_and_onset": "in the direction in which the crystal conducts best", "lowest_plasmon_eV": 2.04, "interband_onset_eV": null, "width_of_clear_window_above_plasmon_eV": 4.58, "reflectance_percent": {"450 nm": 6, "550 nm": 6, "633 nm": 23, "650 nm": 25}, "permittivity_at_633_nm": {"ε1": 2.0, "ε2": 0.09}, "interband_ε2": {"0.5 eV": 1.2, "0.75 eV": 0.58, "1 eV": 0.4, "1.25 eV": 0.34, "1.5 eV": 0.21, "2 eV": 0.03, "3 eV": 0.02, "5 eV": 0.1}, "colour_CIELAB": {"L*": 35, "a*": 25, "b*": 10, "C*": 27}, "sunlight_absorbed_by_an_opaque_piece_percent": 78, "daylight_through_a_10_nm_film_percent": 99, "width_of_hyperbolic_range_eV": 1.67, "absorption_of_a_small_sphere_in_water_um2_per_um3": {"400 to 700 nm": 0.91, "700 to 1350 nm": 17}, "mean_interband_ε2_from_800_to_2500_nm": 0.46}, "structure": {"cell": {"a": 13.736, "b": 6.607, "c": 8.835, "beta": 111.85}, "sites": [["Rb", "2a", 0, 0, 0], ["Al", "4i", 0.204, 0, 0.6718], ["Br", "4i", 0.1828, 0, 0.4029], ["Br", "4i", 0.377, 0, 0.8417], ["Br", "8j", 0.1096, 0.2566, 0.7373]], "relaxed_in": "r²SCAN+rVV10", "starting_structure": "a calculated one from the Alexandria database"}, "ground_state": {"method": "r²SCAN+rVV10", "program": "dft", "energy_above_hull_meV_per_atom": 82, "magnetic_order": "none", "kind_of_order_is_decided_in_this_method": false}, "notes_on_the_results": {"notes": ["The free electrons' plasma energy is 1.91 eV (3.3 along b, 0.1 along a and 0.0 perpendicular to the ab plane). The plasmon is given for light polarised in the direction in which the crystal conducts best. With the transitions between bands, the lowest plasmon lies at 2.04 eV, where that polarisation's ε₁ rises through zero and ε₂, with the free electrons' part, is 0.18.", "For light polarised in the direction in which the crystal conducts best, the ε₂ of the transitions between bands is already over 1 at 0.3 eV, the lowest energy that is looked at, so no onset is given. But it falls under 1 higher up. Counting only energies below 5 eV, it stays there longest from 1.23 eV, and that stretch ends at 6.62 eV. It stays under 1 from the plasmon up to 6.62 eV, which is a clear window of 4.58 eV.", "At 633 nm, by axis, ε is −0.28 + 0.23i along b, 3.1 + 0.02i along a and 3.2 + 0.01i perpendicular to the ab plane. Depending on the polarisation, the reflectance runs from 7 to 54%, a contrast of 46 points by the unrounded values.", "Between 0.5 and 5 eV, a small sphere of it in water absorbs with its most prominent peak at 1.38 eV, where its cross-section for each volume is 51 μm² per μm³ and ε is −3.4 + 0.96i for the polarisation that absorbs most. The sphere's plasmon needs ε₁ near −3.5 and a small ε₂.", "From 0.3 eV, the lowest energy that is looked at, to 1.97 eV the crystal is hyperbolic: ε₁ is negative for one polarisation and positive for another, and in both larger in size than ε₂. The loss matters least at 0.87 eV, where ε is −12 + 2.6i along b and 3.0 + 0.09i at 38° from c. Its upper end is set by the negative ε₁, and just beyond it ε is −0.20 + 0.22i along b.", "Its free electrons move almost only along one direction. Such a metal often opens a gap by a Peierls distortion, which needs a larger cell or less symmetry than the relaxation allows.", "The remaining notes are on the crystal's structure and ground state.", "The crystal's relaxation moved far from the starting structure.", "The crystal's strongest bonds, judged by their lengths, formed chains before its relaxation, and now form a three-dimensional network.", "The magnetic order is undecided, since the lowest states are too close to rank with confidence.", "The ground state's Fermi level lies about 0.2 eV below a gap of about 4.4 eV, with 1 hole between them for every 11 atoms.", "In our runs, under 1% of the halogen-rich crystals that began from a measured structure were metals without moments. So the real crystal may distort, split its valences or take moments, and have a gap, though HSE06 seldom opened one in such a metal's own structure."]}, "run_times": {"this_property": ["r²SCAN+rVV10 single point with independent-particle optics (11 atoms, 200 k-points, 100-point k-mesh for the optics, 135 bands, k·p interpolation between the k-points): 3.1 min on 16 vCPUs (Intel Xeon)."]}}